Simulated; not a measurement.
{"step": "SiHOCH(CH2N(CH3)2)(CH3)* → dmap* + SiH*", "abbreviations": {"dmap": "1-dimethylamino-2-propoxide, C5H12NO"}, "face": "Ni(111)", "about": "Part of a network of reactions for the thermal atomic layer deposition of Ni on itself. The slab was cut from the crystal at rev-vdW-DF2's lattice (a = 3.497 Å), and is 6.1 Å thick, with its lowest 50% of atoms held. It's a magnet in rev-vdW-DF2, with up to 0.7 μB on an atom, and the learned potentials that proposed its structures take no spin. In rev-vdW-DF2's tests of this slab with Cl, CO and an adatom, a finer k-mesh than the energies' moved an energy of adsorption by up to 0.01 eV (0.8%), a wider cell (where the site was the same) by 0.007 eV (0.4%), and more held layers by 0.01 eV (0.6%), where the percentages are of those energies' mean size. r²SCAN+rVV10 makes the clean slab a stronger magnet than rev-vdW-DF2 does (0.81 μB an atom against 0.65), and can stand apart on it: counted from CH₄ and H₂, it puts a C atom 0.48 eV higher, against at most 0.13 on the pure metals without spin.", "method": "Plane-wave PAW DFT in our DFT code. rev-vdW-DF2 made the structures and vibrations, from starts that learned potentials proposed, and r²SCAN+rVV10, optB88-vdW and RPBE are single points on those structures. optB88-vdW is close kin to rev-vdW-DF2, so their agreement shows little, and RPBE has no dispersion, so it binds large fragments too weakly. A star marks what is adsorbed. Each fragment is alone in its cell on a clean face, where a film that grows is crowded and rough. Energies are electronic, with no zero-point energy unless they say so. The slab is Ni64, with its lowest 32 atoms held, in a cell of 0.85 nm² by 25 Å, with a dipole correction. Its k-mesh is 2×2 shifted for structures and 3×3 shifted for energies, which are extrapolated from a Gaussian smearing of 0.2 eV. Each energy had a search for lower electronic states. rev-vdW-DF2's also tested for a magnet, and the other methods have spin only where it found one. Wavenumbers are with the slab held still, so by the reduced mass the stretch of a bond to one of its atoms is too low, by up to about half where that atom is much the lighter. Reactants and products are each at their lowest found, and apart, from runs that aren't among those timed here. Atoms count as bonded within 1.22 times the sum of their covalent radii plus 0.1 Å, and hollows of different stacking aren't told apart.", "search": "The learned potential PET-MAD began 18 scans and 40 guesses with the bonds half made, and refined the lowest, which it also tried at 24 other places. Another learned potential climbed from 32 copies of the lowest tops. DFT tried 3 of the lowest paths, and a lower one may exist. Moves between sites and conformers are taken to be faster than the step. One calculator jumped between all these structures, which is the likely cause of any warning on its trajectory's energy.", "known_errors": ["Against 15 barriers of small molecules on Ru, Rh, Ir and NiAl, derived from measurements (three are those of functionals that match molecular beams, one of them RPBE), the mean absolute error was 0.41 eV (46% of the mean size) in rev-vdW-DF2, 0.50 (55%) in r²SCAN+rVV10, 0.35 (39%) in optB88-vdW and 0.16 (18%) in RPBE. On average rev-vdW-DF2 put the 7 from the gas 0.56 eV (77%) too low, the 5 splittings on the surface 0.29 eV (31%) too low and the 3 recombinations 0.28 eV (22%) too high. In rev-vdW-DF2, 29 differences between them of over 0.2 eV (0.87 on average) were 58% off, and 86% had the right sign. So rev-vdW-DF2 missed our pass mark (0.2 eV and 25%, with differences under 50% off and 85% right in sign). RPBE met it. Trends between faces are barely tested. No measured case had a halogen, a precursor or a large ligand, or was on Mo or a silicide.", "A random 162 steps were searched again on PET-MAD alone, about three times as hard and from another seed. In rev-vdW-DF2 its top was over 0.1 eV lower (about 14% of a typical barrier) in 24, and that much higher in 11. Only 10 of the lower ones were converged saddles that lead to the products, and those were at most 0.5 eV lower.", "As a test of the program alone, VASP made r²SCAN+rVV10 single points on the same structures for 1099 steps of smaller fragments without spin. Its barriers differed from our DFT code's by a mean 0.004 eV (0.6% of their mean size), and by at most 0.03."], "outcome": "The top is a saddle that was converged on DFT's forces, with a negative curvature along its mode. DFT relaxations from its two sides gave the structures before and after it. Those could stop at 0.05 eV/Å, so either may be a shelf and no true minimum.", "top_above_the_reactants_eV": {"rev-vdW-DF2": 0.95, "r²SCAN+rVV10": 0.87, "optB88-vdW": 0.91, "RPBE": 1.17, "range": "0.30 eV, 31% of their mean size (0.08 eV without RPBE)"}, "reaction_energy_eV": {"rev-vdW-DF2": 0.23, "r²SCAN+rVV10": 0.01, "optB88-vdW": 0.2, "RPBE": 0.5, "range": "0.49 eV, 209% of their mean size (0.22 eV without RPBE)", "signs": "too near zero to tell"}, "rates": {"about": "By transition-state theory, at kT/h over the highest in free energy of the top and the two sides, with no tunnelling, diffusion or count of equivalent paths. Where two fragments meet, a constant is per site, and is to be multiplied by both coverages. The adsorbate's atoms vibrate harmonically on a rigid slab, with imaginary modes and those under 50 cm⁻¹ raised to that, which understates the entropy of what is loosely bound.", "°C": [200, 300, 400], "forward": {"rev-vdW-DF2_zero_point_change_to_the_top_eV": -0.03, "rev-vdW-DF2_prefactor_over_the_top_at_300_°C_per_s": "6.4e+12", "log10_rate_constant_per_s": {"rev-vdW-DF2": [2.9, 4.7, 5.9], "r²SCAN+rVV10": [3.8, 5.4, 6.6], "optB88-vdW": [3.4, 5.1, 6.3], "RPBE": [0.6, 2.8, 4.3], "range": [3.2, 2.6, 2.3], "range_without_RPBE": [0.9, 0.7, 0.7]}}, "backward": {"rev-vdW-DF2_zero_point_change_to_the_top_eV": -0.03, "rev-vdW-DF2_prefactor_over_the_top_at_300_°C_per_s": "6.9e+12", "log10_rate_constant_per_s": {"rev-vdW-DF2": [5.4, 6.7, 7.6], "r²SCAN+rVV10": [3.9, 5.5, 6.6], "optB88-vdW": [5.6, 6.9, 7.8], "RPBE": [5.9, 7.2, 8.0], "range": [2.0, 1.7, 1.4], "range_without_RPBE": [1.7, 1.4, 1.2]}}}, "in_rev-vdW-DF2": {"apart": {"SiHOCH(CH2N(CH3)2)(CH3)*": "N to 1 Ni; Si to 3 Ni; H to 1 Ni", "dmap*": "O to 3 Ni; N to 1 Ni", "SiH*": "Si to 3 Ni"}, "along_the_path": {"before": {"eV_against_the_top_on_the_structures_mesh": -0.57, "parting_O19–Si20_Å": 1.71, "bonded": "N to 1 Ni; O to 1 Ni; Si to 4 Ni"}, "top": {"eV_against_the_top_on_the_structures_mesh": 0.0, "parting_O19–Si20_Å": 2.38, "bonded": "N to 1 Ni; O to 2 Ni; Si to 4 Ni"}, "after": {"eV_against_the_top_on_the_structures_mesh": -0.18, "parting_O19–Si20_Å": 3.29, "bonded": "N to 1 Ni; O to 2 Ni; Si to 3 Ni"}}, "at_the_top": {"bonds_to_the_slab_Å": {"N10–Ni(s)": [2.16], "O19–Ni(s)": [1.97, 2.1], "Si20–Ni(s)": [2.14, 2.16, 2.41, 2.81]}, "own_bonds_Å": {"C1–C5": 1.52, "C5–C7": 1.53, "C7–N10": 1.49, "N10–C11": 1.48, "N10–C15": 1.49, "C5–O19": 1.44, "Si20–H21": 1.51}, "bader_charge_e": 0.14, "bader_charges_e": {"C1": 0.02, "C5": 0.47, "C7": 0.28, "N10": -0.91, "C11": 0.28, "C15": 0.27, "O19": -1.05, "Si20": 1.27}, "work_function_eV": {"clean": 5.33, "with_it": 3.73}, "d_band_centre_of_the_bonded_atoms_when_clean_eV": -1.46, "moment_of_the_cell_μB": {"clean": 41.45, "with_it": 40.21}, "largest_move_of_a_slab_atom_Å": 0.28, "wavenumbers_cm-1": "158i 63 75 85 124 156 166 205 212 235 239 270 287 318 346 376 416 435 448 461 527 532 610 817 829 898 900 971 992 1032 1071 1077 1105 1138 1154 1205 1258 1275 1299 1347 1358 1378 1400 1412 1419 1423 1431 1434 1442 1444 2055 2775 2869 2871 2878 2937 2963 2971 2976 3003 3003 3015 3018", "structure_Å": "C1 0.00 0.00 3.88; H2 0.03 0.81 4.63; H3 -0.37 -0.91 4.37; H4 1.02 -0.19 3.52; C5 -0.89 0.39 2.71; H6 -0.50 1.33 2.26; C7 -2.35 0.58 3.12; H8 -2.90 -0.35 2.91; H9 -2.41 0.76 4.21; N10 -3.09 1.69 2.44; C11 -2.56 2.99 2.93; H12 -2.62 3.02 4.04; H13 -3.16 3.80 2.51; H14 -1.52 3.12 2.62; C15 -4.50 1.59 2.90; H16 -4.93 0.64 2.56; H17 -4.54 1.65 4.01; H18 -5.09 2.41 2.47; O19 -0.78 -0.63 1.70; Si20 -1.73 -2.81 1.61; H21 -1.73 -2.82 3.12; Ni(s) -3.08 1.67 0.28; Ni(s) -1.86 -0.47 0.06; Ni(s) 0.62 -0.46 0.13; Ni(s) -0.49 -2.68 -0.13; Ni(s) -3.16 -2.58 0.02; Ni(s) -1.84 -4.70 0.12"}}, "run_times": ["a search for a fragment's poses with the learned potential PET-MAD (85 atoms): 731 s on 16 vCPUs (AMD EPYC).", "a search for a step's saddles with the learned potential PET-MAD (85 atoms): 2,300 s on 16 vCPUs (AMD EPYC).", "rev-vdW-DF2 search for a saddle and its ends in our DFT code, with the learned potential PET-MAD choosing the steps (85 atoms): 1,433 s on 16 vCPUs (AMD EPYC).", "rev-vdW-DF2 relaxation of a slab in our DFT code (64 atoms): 78 s on 16 vCPUs (AMD EPYC).", "rev-vdW-DF2 single point on a slab in our DFT code, with a search for lower electronic states, 3 runs (64 to 85 atoms): 123 to 237 s each on 16 vCPUs (AMD EPYC).", "r²SCAN+rVV10 single point on a slab in our DFT code, with a search for lower electronic states, 2 runs (64 to 85 atoms): 469 to 859 s each on 16 vCPUs (AMD EPYC).", "optB88-vdW single point on a slab in our DFT code, with a search for lower electronic states, 2 runs (64 to 85 atoms): 463 to 581 s each on 16 vCPUs (Intel Xeon).", "RPBE single point on a slab in our DFT code, with a search for lower electronic states, 2 runs (64 to 85 atoms): 187 to 474 s each on 16 vCPUs (Intel Xeon).", "searches for saddles and their ends with a learned potential, and not DFT (85 atoms): 7 s on one shared H100.", "rev-vdW-DF2 force constants of an adsorbate by finite differences in our DFT code, 4 runs (85 atoms): 737 to 3,640 s each on 16 vCPUs (AMD EPYC, Intel Xeon)."]}